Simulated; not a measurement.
{"formula": "Mn3RhN", "space_group": "Pm-3m", "property": "vacancy", "of": {"defect": "Mn vacancy", "charge": 0}, "method": {"name": "r²SCAN supercell, relaxed in a fixed cell", "program": "dft", "known_error": "In 25 pure metals the vacancy's energy was 0.3 eV from the measured one on average and up to 1.1 eV off; no alloy or metallic compound was checked, and of magnetic compounds only two oxides, whose O vacancies were 0.3 and 0.9 eV too high."}, "notes": ["It is in an antiferromagnetic supercell of 80 atoms that repeats every 11.1 Å.", "In the compound the chemical potential of Mn is at most its element's, and wherever it is lower, the vacancy costs less by as much.", "The remaining notes are on the crystal's structure and ground state.", "r²SCAN can give a metal moments that are too large, or that the real one lacks, and can choose the wrong order.", "r²SCAN's large moments on Mn made several metals' volumes over 5% too large in our tests."], "caution": "The crystal's structure or ground state is in some doubt; see the notes after the results.", "structure": {"cell": {"a": 3.927}, "sites": [["Mn", "3c", 0, 0.5, 0.5], ["Rh", "1a", 0, 0, 0], ["N", "1b", 0.5, 0.5, 0.5]], "relaxed_in": "r²SCAN", "starting_structure": "a measured one from the Crystallography Open Database"}, "values": {"formation_energy_with_its_atom_put_in_its_element_eV": 1.66, "the_same_with_no_atom_moved_eV": 2.1, "element_as": "antiferromagnetic δ-Mn (space group Im-3m, lower in r²SCAN than its usual form)", "change_of_net_moment_muB": 3.8}, "ground_state": {"method": "r²SCAN", "program": "dft", "energy_above_hull_meV_per_atom": 0, "magnetic_order": "antiferromagnetic"}, "notes_on_the_results": {"notes": ["A magnetic order or a slight distortion makes its Mn atoms unlike, and this is the cheapest that was calculated.", "Relaxing moves the nearest atoms: 2 N by 0.01 Å outwards.", "A learned potential (PET-OMat) gave DFT its first guesses, and found no other low minimum by pushing the atoms around this vacancy. Also relaxed: another Mn, 0.22 eV higher (its largest move is Mn's 0.13 Å). That comparison is only on the relaxation's coarser k-points.", "The remaining notes are on the crystal's structure and ground state.", "Learned potentials relaxed some other structures of this formula and put them higher, and DFT didn't calculate them, so one may still be lower.", "In its magnetic order, a distortion strains the crystal by up to 1.2% and shifts atoms by up to 0.06 Å, which is averaged out in the structure that is given."]}, "run_times": {"this_property": ["The learned potential PET-OMat, relaxations of a supercell with a vacancy (79 atoms, 2 defect positions): 31 s on 16 vCPUs (Intel Xeon).", "r²SCAN relaxation in a fixed cell, 3 runs (16 k-points, spin-polarised, 5 steps): from 58 s to 1.8 min (both of those: 79 atoms) on 16 vCPUs (AMD EPYC), summing to 3.9 min.", "r²SCAN single point, 4 runs (spin-polarised): from 10 s (10 atoms, 1,152 k-points) to 3.4 min (79 atoms, 144 k-points) on 16 vCPUs (AMD EPYC), summing to 5.2 min.", "r²SCAN single point (10 atoms, 128 k-points, spin-polarised): 9 s on 4 vCPUs (AMD EPYC).", "Together these used 2.6 vCPU-hours.", "Its runs, timed or not, include those on the perfect crystal, but not any shared ones behind its element's energy."]}}